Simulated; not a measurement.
{"step": "Sc(Me-amd)Cp2* → Sc(Me-amd)(Cp)* + (Cp)*", "covered_by": "CH3*, 14 in the cell, or 6.9 a nm²", "abbreviations": {"Me-amd": "N,N'-dimethylacetamidinate, C4H9N2", "Cp": "cyclopentadienyl, C5H5"}, "face": "Al₃Sc(111)", "about": "Part of a network of reactions for the thermal atomic layer deposition of Al3Sc on itself. The slab was cut from the crystal at rev-vdW-DF2's lattice (a = 4.094 Å), and is 7.3 Å thick, with its lowest 50% of atoms held and Al and Sc outermost. In rev-vdW-DF2 it had the lowest surface energy of 9 endings of 5 low-index faces that aren't polar, each in its smallest cell, at chemical potentials midway between those of the film's equilibria with its two neighbouring solids. In rev-vdW-DF2's tests of this slab with Cl, CO and an adatom, a finer k-mesh than the energies' moved an energy of adsorption by up to 0.03 eV (2.3%), a wider cell (where the site was the same) by 0.04 eV (2.8%), and more held layers by 0.11 eV (7.6%), where the percentages are of those energies' mean size.", "method": "Plane-wave PAW DFT in our DFT code. rev-vdW-DF2 made the structures and vibrations, from starts that learned potentials proposed, and r²SCAN+rVV10, optB88-vdW and RPBE are single points on those structures. optB88-vdW is close kin to rev-vdW-DF2, so their agreement shows little. RPBE has no dispersion, so it binds large fragments too weakly, to the slab and to each other. A star marks what is adsorbed. Energies are electronic, with no zero-point energy unless they say so. PET-MAD ran with D3 dispersion. The slab is Al84Sc28, with its lowest 56 atoms held, in a cell of 2.03 nm² by 27.5 Å, with a dipole correction. Its k-mesh is 2×2 shifted for structures and 2×2 shifted for energies, which are extrapolated from a Gaussian smearing of 0.2 eV. Each energy had a search for lower electronic states. rev-vdW-DF2's also tested for a magnet, and the other methods have spin only where it found one. In a bond or a structure the slab's atoms are marked (s) and the layer's (l), and z is from the slab's highest atom under the layer alone. Atoms count as bonded within 1.22 times the sum of their covalent radii plus 0.1 Å, and hollows of different stacking aren't told apart. Wavenumbers are with the slab held still, so by the reduced mass the stretch of a bond to one of its atoms is too low, by up to about half where that atom is much the lighter. The layer is held still too, so the stretch of a heavy atom's bond to one of its light atoms can be several times too low. The layer's copies are spectators, and whatever the equation names is added to them. Every structure has that same count, which stay whole on the slab but are arranged anew, and its energy is taken against the layer alone, as its own search arranged it, which needn't be the lowest way. What is added can squeeze the spectators into the rest of a small cell, which can cost more than on a wide face at this coverage. Only a metal atom that is added, bare or in a complex, may bond to spectators, and not if one of its ligands is their like. Any other bond to one counts as another species, and so as another step. Whether such a layer would form, or last at a process's temperature, isn't tested here. Each reactant and product is at its lowest found, in a cell of its own with the whole layer. But Sc(Me-amd)Cp2* was sought by landing the free molecule, so a lower form may lie behind a barrier. A path may pass through such a form, and the values still count from the given one.", "the_layer_alone_in_rev-vdW-DF2": {"copies_by_their_bonds": {"C to 1 Al and 1 Sc": 14}}, "search": "The learned potential PET-MAD began 32 scans, tried tops in 96 further arrangements of the spectators, and refined the lowest. DFT tried 3 of its lowest paths, and a lower one may exist. Moves between sites, of the spectators too, are taken to be faster than the step.", "known_errors": ["Against 15 barriers of small molecules on Ru, Rh, Ir and NiAl, derived from measurements (three are those of functionals that match molecular beams, one of them RPBE), the mean absolute error was 0.41 eV (46% of the mean size) in rev-vdW-DF2, 0.50 (55%) in r²SCAN+rVV10, 0.35 (39%) in optB88-vdW and 0.16 (18%) in RPBE. On average rev-vdW-DF2 put the 7 from the gas 0.56 eV (77%) too low, the 5 splittings on the surface 0.29 eV (31%) too low and the 3 recombinations 0.28 eV (22%) too high. In rev-vdW-DF2, 29 differences between them of over 0.2 eV (0.87 on average) were 58% off, and 86% had the right sign. So rev-vdW-DF2 missed our pass mark (0.2 eV and 25%, with differences under 50% off and 85% right in sign). RPBE met it. Trends between faces are barely tested. No measured case had a halogen, a precursor or a large ligand, or was on Mo or a silicide.", "In all 26 whole reactions that were checked against tabulated enthalpies (of metal halides, carbonyls and RuO₄), all four methods put the way from the gaseous precursor to the film too far uphill, by a mean 1.6 to 1.9 eV a molecule (47% to 57% of the mean size). Their spread doesn't show this error, and how it's shared among the steps is unknown.", "That check is of clean faces. Among spectators only two values were checked, water's binding among O on Ru and CO's barrier to burning among O on Rh (with 0.44 of a layer, against the measured 0.5), and the mean absolute error was 0.18 eV (20% of the mean size) in rev-vdW-DF2, 0.33 (37%) in r²SCAN+rVV10, 0.18 (21%) in optB88-vdW and 0.27 (30%) in RPBE. These are too few for a pass.", "A lower arrangement may exist. A fragment that is no step's reactant has seldom had such a start.", "Of 161 random states and tops on covered faces, a search twice as long from another seed found one lower by over 0.1 eV for 29 (18%), by 1.12 eV at most, and only a higher one for 25. It found one for 1 of the 2 that had none.", "In 14 random cases with no spin in the narrower cells, VASP's r²SCAN+rVV10 gave the saddles' heights over their two ends within 0.008 eV of this program's on average (1.0% of their mean size), and 0.04 eV at worst."], "outcome": "On the lowest proposed path DFT couldn't converge this step's saddle, so the barrier is only an estimate, which may be too high or too low. The top is no stationary point: DFT relaxed it with its reacting coordinates held where PET-MAD's path was highest, and with springs on any other bond within the adsorbate that was about to part. Its distances from the slab were held too, as a first relaxation slid away from that point or was otherwise unsound. ", "in_rev-vdW-DF2": {"apart": {"Sc(Me-amd)Cp2*": "it lies clear of the slab"}, "at_the_top": {"bonds_to_the_slab_Å": {"C17–Sc(s)": [2.55], "C19–Sc(s)": [2.62], "C21–Sc(s)": [2.63], "C23–Sc(s)": [2.61], "C25–Sc(s)": [2.56]}, "own_bonds_Å": {"Sc1–N6": 2.13, "C2–N6": 1.45, "Sc1–C7": 2.54, "N6–C7": 1.34, "C7–C8": 1.5, "Sc1–N12": 2.13, "C7–N12": 1.34, "N12–C13": 1.45, "C17–C19": 1.43, "C19–C21": 1.43, "C21–C23": 1.42, "C17–C25": 1.43, "C23–C25": 1.42, "Sc1–C27": 2.43, "Sc1–C29": 2.46, "C27–C29": 1.42, "Sc1–C31": 2.48, "C29–C31": 1.42, "Sc1–C33": 2.48, "C31–C33": 1.42, "Sc1–C35": 2.45, "C27–C35": 1.42, "C33–C35": 1.42}, "bader_charge_e": -0.09, "bader_charges_e": {"Sc1": 1.81, "C2": 0.37, "N6": -1.2, "C7": 0.97, "C8": 0.01, "N12": -1.21, "C13": 0.36, "C17": -0.22, "C19": -0.22, "C21": -0.14, "C23": -0.14, "C25": -0.17, "C27": -0.15, "C29": -0.16, "C31": -0.16, "C33": -0.15, "C35": -0.15}, "work_function_eV": {"the_layer_alone": 3.52, "with_it": 2.79}, "wavenumbers_cm-1": "29i 25 33 40 45 57 74 88 89 101 105 113 138 144 166 174 189 199 222 231 246 251 265 270 286 322 336 386 542 549 567 575 590 606 608 679 721 743 771 778 784 787 791 817 825 832 834 843 871 884 934 987 1001 1004 1004 1006 1047 1050 1051 1052 1057 1080 1089 1095 1113 1122 1137 1208 1239 1247 1331 1335 1341 1354 1357 1373 1394 1402 1404 1412 1418 1425 1427 1438 1442 1444 1449 1462 1493 2888 2891 2937 2942 2947 3007 3009 3020 3057 3060 3099 3113 3120 3121 3131 3140 3146 3147 3158", "to_the_nearest_spectators_Å": ["Sc1–C(l) 2.56", "H26–H(l) 2.10", "H32–H(l) 2.12", "H26–H(l) 2.21"]}}, "notes": ["On the clean face's lowest proposed path DFT found no saddle, as it only falls towards the products, so there is no top to compare.", "Sc(Me-amd)Cp2* is bound differently on the clean face (C to 1 Sc (×5)), so the two faces' values are of unlike states.", "In RPBE the reactant lies above the free molecule at this structure, so barriers and rates from that state mean little there."], "run_times": ["a search for a fragment's layers with the learned potential PET-MAD (224 atoms): 5,656 s on 16 vCPUs (AMD EPYC).", "anneals by molecular dynamics, and relaxations with a learned potential, and not DFT (168 atoms): 98 s on one shared H100.", "relaxations with a learned potential, and not DFT (168 atoms): 2 s on one shared H100.", "rev-vdW-DF2 relaxation of a slab in our DFT code, 4 runs (168 atoms): 112 to 156 s each on 16 vCPUs (AMD EPYC, Intel Xeon).", "rev-vdW-DF2 single point on a slab in our DFT code, with a search for lower electronic states, 4 runs (168 to 204 atoms): 73 to 343 s each on 16 vCPUs (AMD EPYC, Intel Xeon).", "a search for a fragment's poses with the learned potential PET-MAD (148 atoms): 2,035 s on 16 vCPUs (AMD EPYC).", "a search for a step's saddles with the learned potential PET-MAD, 2 runs (148 to 204 atoms): 4,491 to 8,291 s each on 16 vCPUs (AMD EPYC, Intel Xeon).", "a search for a fragment's poses among spectators with the learned potential PET-MAD (204 atoms): 1,320 s on 16 vCPUs (AMD EPYC).", "rev-vdW-DF2 search for a saddle and its ends in our DFT code, with the learned potential PET-MAD choosing the steps, 2 runs (204 atoms): 3,501 to 7,127 s each on 16 vCPUs (Intel Xeon).", "r²SCAN+rVV10 single point on a slab in our DFT code, with a search for lower electronic states, 2 runs (168 to 204 atoms): 229 to 270 s each on 16 vCPUs (Intel Xeon).", "optB88-vdW single point on a slab in our DFT code, with a search for lower electronic states, 2 runs (168 to 204 atoms): 111 to 175 s each on 16 vCPUs (Intel Xeon).", "RPBE single point on a slab in our DFT code, with a search for lower electronic states, 2 runs (168 to 204 atoms): 51 to 86 s each on 16 vCPUs (AMD EPYC, Intel Xeon).", "rev-vdW-DF2 relaxation of a held top in our DFT code, with the learned potential PET-MAD choosing the steps, 2 runs (204 atoms): 302 to 314 s each on 16 vCPUs (Intel Xeon).", "rev-vdW-DF2 force constants of an adsorbate by finite differences in our DFT code, 6 runs (204 atoms): 1,429 to 3,457 s each on 16 vCPUs (Intel Xeon)."]}